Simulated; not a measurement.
{"formula": "FeRh2Ir9", "space_group": "P4/mmm", "property": "orbital make-up of the electronic states", "method": {"name": "r²SCAN, with Löwdin's projections of the states", "program": "our DFT code", "known_error": "In our tests on 61 crystals, our DFT code and VASP agreed within 0.05 eV on a centre and 1 point on a share nine times in ten, but another choice of orbitals often changes a share by 10 to 60% of itself, and typically moves a centre by 0.1 eV, or by 0.3 for an early metal's d and 0.7 for a metal's p."}, "notes": ["Our DFT code projects the states on free atoms' orbitals, made orthogonal by Löwdin's method, and our own script averages over energy, so counts and shares are approximate.", "A shell's centre is the mean energy of the middle 80% of its filled states, over all its element's atoms, and its marks are the means around their 10% and 90% points. Its count includes its share of the bonds, so a formally empty shell has one too.", "Energies are from the Fermi level, and states are counted down to −12 eV. A shell may have gaps between its marks, so its centre is a mean and needn't be a level. Weight in a distant band can pull a mark far out, and the centre too.", "Densities of states are of both spins, and are converged to about 5%, except beside narrow peaks and in dips. Those at the Fermi level are averaged over about 0.1 eV, so beside a steep edge they take in its tail.", "The rest of the states lies in shells that aren't named, such as most elements' outer s, or in no orbital, as between the atoms. Most metals' empty p shells aren't projected on, so their neighbours' counts and shares take in part of that weight.", "These states are calculated without spin–orbit coupling, which would split Ir 5d.", "The remaining notes are on the crystal's structure and ground state.", "r²SCAN puts the magnetic metals Cr, Fe and Co too low in energy beside many of their compounds, so one that has been made can seem unstable, most of all where that element is among its competing phases.", "r²SCAN can give a metal moments that are too large, or that the real one lacks, and can choose the wrong order."], "structure": {"cell": {"a": 3.824, "c": 11.469}, "sites": [["Fe", "1a", 0, 0, 0], ["Rh", "2g", 0, 0, 0.3337], ["Ir", "1c", 0.5, 0.5, 0], ["Ir", "2e", 0, 0.5, 0.5], ["Ir", "2h", 0.5, 0.5, 0.3326], ["Ir", "4i", 0, 0.5, 0.165]], "relaxed_in": "r²SCAN", "starting_structure": "a calculated one from the Alexandria database"}, "values": {"filled_shells": {"Fe 3d": {"electrons_per_atom": 6.5, "centre_eV": -3.56, "lower_mark_eV": -5.9, "upper_mark_eV": -1.0}, "Rh 4d": {"electrons_per_atom": 8.1, "centre_eV": -3.6, "lower_mark_eV": -6.6, "upper_mark_eV": -1.0}, "Ir 5d": {"electrons_per_atom": 7.9, "centre_eV": -3.74, "lower_mark_eV": -6.6, "upper_mark_eV": -0.8}}, "states_at_the_fermi_level_per_eV_per_atom": 0.88, "mean_states_per_eV_per_atom_in_ranges_from_the_fermi_level": {"−1.5 to 0 eV": 1.0, "−0.3 to 0 eV": 0.9, "0 to 0.3 eV": 0.97, "0 to 1.5 eV": 1.04}, "shares_at_the_fermi_level_percent": {"Ir 5d": 73, "Rh 4d": 17, "Fe 3d": 4, "the rest": 6}, "states_at_the_fermi_level_per_eV_per_atom_of_its_element": {"Fe 3d": 0.46, "Rh 4d": 0.88, "Ir 5d": 0.86}}, "ground_state": {"method": "r²SCAN", "program": "our DFT code", "energy_above_hull_meV_per_atom": 22, "magnetic_order": "antiferromagnetic"}, "notes_on_the_results": {"notes": ["Within 1.5 eV of the Fermi level the density of states, per eV and atom and averaged over about 0.1 eV, is highest (1.23) at the lower end of that range. Within 1.5 eV of the Fermi level it is lowest (0.85) at the upper end of that range."]}, "run_times": {"this_property": ["Our DFT code, r²SCAN single point with density of states (24 atoms, 135 k-points, 918-point k-mesh for the density of states, spin-polarised): 6.0 min on 16 vCPUs (Intel Xeon)."]}}